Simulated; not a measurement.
{"formula": "Ca2RhVO6", "space_group": "P2_1/c", "property": "elastic stiffness", "method": {"name": "r²SCAN, from the stresses under strains of about 1% with the atoms relaxed, at 0 K", "program": "dft", "known_error": "In our tests of r²SCAN on semiconductors and insulators without moments, the bulk modulus was typically 6% from the measured one (167 crystals), and the shear modulus 4%, mostly too high (57)."}, "notes": ["The constants are the independent ones, in Voigt's notation, with x along a and y in the plane of a and b.", "The first three moduli are a polycrystal's, as Hill's means of Reuss's and Voigt's bounds, and they give the sound speeds and the Debye temperature. The hydrostatic bulk modulus is a single crystal's, in the limit of zero pressure. The minimum conductivity is Cahill's estimate of what vibrations alone would carry in the same solid fully disordered, at high temperature, and isn't the crystal's.", "An elastically stable crystal can still have unstable vibrations."], "caution": "The crystal's structure or ground state is in some doubt; see the notes after the results.", "values": {"bulk_modulus_GPa": 196, "shear_modulus_GPa": 89.1, "young_modulus_GPa": 232, "poisson_ratio": 0.3, "elastically_stable": true, "elastic_constants_GPa": {"C11": 291, "C12": 170, "C13": 119, "C22": 297, "C23": 122, "C33": 355, "C44": 96.1, "C55": 78.6, "C66": 108, "C15": -5.2, "C25": -11.6, "C35": 22.4, "C46": -7.2}, "density_g_per_cm3": 5.03, "hydrostatic_bulk_modulus_GPa": 196, "bulk_modulus_bounds_GPa": [196, 196], "shear_modulus_bounds_GPa": [86.1, 92.1], "universal_anisotropy_index": 0.35, "bulk_over_shear_modulus": 2.2, "young_moduli_along_x_y_z_GPa": [186, 187, 283], "linear_compressibilities_along_x_y_z_per_TPa": [1.79, 1.66, 1.65], "longitudinal_sound_speed_km_per_s": 7.91, "transverse_sound_speed_km_per_s": 4.21, "mean_sound_speed_km_per_s": 4.7, "debye_temperature_K": 631, "minimum_lattice_thermal_conductivity_W_per_m_K": 1.8}, "structure": {"cell": {"a": 5.304, "b": 5.432, "c": 9.218, "beta": 124.94}, "sites": [["Ca", "4e", 0.2372, 0.0518, 0.7489], ["Rh", "2a", 0, 0, 0], ["V", "2d", 0.5, 0, 0.5], ["O", "4e", 0.1717, 0.1963, 0.4588], ["O", "4e", 0.2617, 0.7158, 0.4557], ["O", "4e", 0.3425, 0.0188, 0.2596]], "relaxed_in": "r²SCAN", "starting_structure": "a calculated one from the Alexandria database"}, "ground_state": {"method": "r²SCAN", "program": "dft", "energy_above_hull_meV_per_atom": 62, "magnetic_order": "none"}, "notes_on_the_results": {"notes": ["The remaining notes are on the crystal's structure and ground state.", "In our tests on compounds of Rh, Ir, Pd, Pt or Au with oxygen or a halogen, so narrow a gap in r²SCAN was typically 45 to 65% narrower than HSE06's, which may itself be too wide."]}, "run_times": {"this_property": ["r²SCAN relaxation in a fixed cell for the elastic constants, 9 runs (20 atoms, 240 k-points): from 15 s (1 step) to 92 s (4 steps) on 16 vCPUs, summing to 6.8 min."]}}